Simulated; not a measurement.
{"formula": "BiMg2O2(PO4)", "space_group": "Pnma", "property": "point defect", "of": {"defect": "N on O's site", "site": ["O", "4c", 0.2551, 0.25, 0.3068]}, "method": {"name": "HSE06 supercell at one k-point, with the atoms held where r²SCAN left them after a search in PBEsol, and corrected for its size", "program": "VASP 6.6.1, with our DFT code for the band gap and the permittivities, and pydefect 0.10.1 for the correction"}, "notes": ["Each charge's spin was chosen at a k-point that splits degenerate levels, and in PBEsol unless another came close there, so a higher one may be the true one. Only the nearest neighbours are listed, so longer bonds may be left out.", "In such a compound of Bi, HSE06's gap may be too wide as well as too narrow, and the levels' depths err with it.", "The remaining notes are on the crystal's structure and ground state.", "With spin–orbit coupling a gap in r²SCAN is usually too narrow, so it needn't be nearer the real one than the gap without."], "caution": "The crystal's structure or ground state is in some doubt; see the notes after the results.", "values": {"host_band_gap_eV": 5.08, "stable_charges": [1, 0, -1], "transition_levels": [{"charges": "+1/0", "above_valence_band_eV": 1.09, "below_conduction_band_eV": 3.99}, {"charges": "0/-1", "above_valence_band_eV": 2.38, "below_conduction_band_eV": 2.7}]}, "structure": {"cell": {"a": 11.901, "b": 5.286, "c": 7.808}, "sites": [["Bi", "4c", 0.0971, 0.25, 0.0088], ["Mg", "4c", 0.4011, 0.25, 0.1906], ["Mg", "4c", 0.4058, 0.25, 0.7984], ["P", "4c", 0.1983, 0.25, 0.4823], ["O", "4c", 0.2551, 0.25, 0.3068], ["O", "4c", 0.284, 0.25, 0.6274], ["O", "8d", 0.0045, 0.5019, 0.8281], ["O", "8d", 0.1245, 0.0077, 0.4946]], "relaxed_in": "r²SCAN", "starting_structure": "a calculated one from the Materials Project"}, "ground_state": {"method": "r²SCAN", "program": "our DFT code", "energy_above_hull_meV_per_atom": 0, "magnetic_order": "none"}, "notes_on_the_results": {"notes": ["Charges from +1 to −1 were calculated, in a supercell of 80 atoms whose images lie 9.4 Å apart. There, at one mean-value k-point, away from Γ, VASP relaxed twelve defect structures with PBEsol, and then, with r²SCAN, the best at each charge that the defect held. A relaxation stops, often at its first step in the second functional, once it is predicted to gain under 4 meV more in the first or 8 meV in the second, and that gain is counted. One that runs out of steps may have up to 50 meV left. The size correction (after Kumagai and Oba) uses a static permittivity of 7.6 to 16.2 by axis. Of three sites it is on the one that is lowest at a charge of −1, by 0.12 and 0.16 eV in PBEsol. Its other charges were started only there, and on another site its levels may differ. Of the four sites that O has, only three were calculated.", "VASP then ran HSE06 on three of the defect's structures and on the perfect cell, with the atoms held. Those are the states that were stable in r²SCAN or might become so, and the hybrid hasn't tested any other charge. The valence-band top is the perfect cell's highest level, moved by r²SCAN's step from its k-point to the true top, and the gap of 5.1 eV is HSE06's by our DFT code. These values leave out spin–orbit coupling, which narrows the ground state's gap by 0.45 eV.", "As the Fermi level rises through the gap, the defect's charge goes from +1 to 0, then −1. (+1/0) lies 1.09 eV above the valence-band top and 3.99 eV below the conduction-band bottom. (0/−1) lies 2.38 eV above the valence-band top and 2.70 eV below the conduction-band bottom.", "Counting from the valence-band top, the study from r²SCAN's energies, in the same gap, has (+1/0) at 1.03 eV; (0/−1) at 2.31 eV.", "At a charge of −1, it has 1 P at 1.57 Å and 1 Mg at 2.01 Å, where O had 1 P at 1.53 Å and 1 Mg at 1.96 Å, and lies 0.3 Å off the site. At a charge of 0, with one unpaired electron and 78% of the atoms' spin on one N, it has 1 P at 1.63 Å and 1 Mg at 2.07 Å, where O had 1 P at 1.53 Å and 1 Mg at 1.96 Å. At a charge of +1, with two unpaired electrons and 76% of the atoms' spin on one N, it has 1 P at 1.70 Å and 1 Mg at 2.16 Å, where O had 1 P at 1.53 Å and 1 Mg at 1.96 Å.", "The remaining notes are on the crystal's structure and ground state.", "The ground state's band edges weren't searched for again with spin–orbit coupling, so its gap with that may be too wide.", "Without spin–orbit coupling, a wide gap in r²SCAN of an oxide of Bi is typically within about 10% of the measured edge of absorption."], "on_the_method": {"known_error": "Only two deep acceptors' levels were checked, which were 0.06 and 0.13 eV deeper than measured."}}, "run_times": {"this_property": ["Our DFT code, r²SCAN single point (40 atoms, 24 k-points): 18 s on 4 vCPUs (AMD EPYC).", "Our DFT code, HSE06 single point with band energies (40 atoms, 18 k-points, bands at 3 k-points): 3.0 min on 16 vCPUs (AMD EPYC).", "Our DFT code, r²SCAN single point with band energies (40 atoms, 54 k-points, bands at 4 k-points): 22 s on 16 vCPUs (Intel Xeon).", "Our DFT code, r²SCAN DFPT Γ-point phonons, permittivity and Born charges with their ground state (40 atoms, 24 k-points, further k-points of its own for the field's response): 3.3 min on 16 vCPUs (AMD EPYC).", "pydefect, finite-size charge corrections, 13 runs: 2 s each on 4 vCPUs, summing to 26 s.", "Its runs, timed or not, include those on the perfect crystal, and the semilocal search for the defect's structures."]}}